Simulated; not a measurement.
{"formula": "Li2VSiO5", "space_group": "P4/nmm", "property": "phonon spectrum", "method": {"name": "harmonic phonons by finite displacements in r²SCAN+U", "program": "The DFT code for the forces and phonopy 4.13 for the interpolation, with our own scripts for the force constants and sums", "known_error": "In our tests of r²SCAN on magnetic insulators, mostly with a U, the highest optical frequency at Γ, without any longitudinal shift, was typically 1% from the measured one and at worst 35% (17 crystals), and the entropy, which lacks the spins' part, up to 22% too low (4)."}, "notes": ["The force constants are from frozen waves at 6 distinct wavevectors, on a superlattice that is at least 8 Å across.", "Its magnetic state has less symmetry than its space group, as has any distortion that comes with it, which can split modes, and where it makes two kinds of one named point, the softer is listed.", "The LO–TO splitting is from Born charges and ε∞ found by perturbation theory with PBEsol+U, on the crystal as relaxed in PBEsol+U, with a U of 2.4 eV on V, so the longitudinal modes and the highest frequency are less sure than the rest.", "The optical frequencies at Γ are without the shift of the longitudinal modes.", "On a superlattice under 10 Å across the displacements may be off by 5% or more, since it has few of the long waves on which they rest.", "The sums over the modes are given whether or not the crystal survives to each temperature, and leave out anharmonicity, thermal expansion and the spins' part.", "An instability between the calculated wavevectors could be missed, as could a weak one to a uniform strain.", "The Debye temperature is that of a Debye spectrum with the same mean frequency, and can lie far from the usual one, which rests on the sound waves.", "The dispersion's lines are in the reciprocal axes of the conventional cell, and run from Γ up to the wave that doubles the primitive cell. A point with * is interpolated, which is least sure for the lowest branches, and can make a real mode imaginary. At ζ = 0 the longitudinal modes have their shift for that direction. On a superlattice under 10 Å across, a low mode with * can be off by half or more, as one was in our test of HfVGe. The moments make some equivalent directions unlike. Each line is only one of those, and its indices don't say which.", "The remaining notes are on the crystal's structure and ground state.", "r²SCAN+U can choose the wrong magnetic order, or give one to a crystal that really has none.", "A U can give moments to a compound with one d electron that really has none, as it does the metal SrVO₃, and VO₂, whose ions really pair."], "structure": {"origin_choice": 2, "cell": {"a": 6.339, "c": 4.455}, "sites": [["Li", "4d", 0, 0, 0], ["V", "2c", 0.25, 0.25, 0.4164], ["Si", "2b", 0.75, 0.25, 0.5], ["O", "2c", 0.25, 0.25, 0.784], ["O", "8i", 0.25, 0.5438, 0.2814]], "relaxed_in": "r²SCAN+U (U = 1 eV on V)", "starting_structure": "a measured one from the Crystallography Open Database"}, "values": {"has_imaginary_modes": false, "highest_frequency_cm-1": 1064, "optical_frequencies_at_gamma_cm-1": [104, 104, 150, 157, 158, 158, 198, 223, 248, 252, 252, 268, 287, 287, 300, 300, 307, 307, 341, 351, 361, 363, 363, 408, 416, 416, 422, 443, 443, 444, 444, 471, 476, 518, 553, 553, 554, 559, 559, 574, 619, 882, 890, 896, 896, 902, 902, 904, 917, 920, 1004], "highest_longitudinal_frequency_at_gamma_cm-1": 1056, "frequencies_at_zone_boundary_cm-1": {"Z": [37, 37, 126, 126, 130, 150, 160, 160, 184, 191, 191, 197, 197, 245, 245, 274, 274, 283, 309, 319, 328, 338, 338, 357, 357, 379, 383, 405, 420, 420, 458, 461, 461, 462, 462, 463, 468, 513, 513, 576, 576, 604, 644, 665, 868, 894, 894, 895, 895, 895, 896, 904, 988, 1064], "R": [76, 76, 117, 117, 138, 138, 177, 177, 204, 204, 213, 213, 227, 227, 236, 236, 278, 278, 329, 329, 350, 350, 352, 352, 362, 362, 396, 396, 430, 430, 440, 440, 454, 454, 472, 472, 495, 495, 542, 542, 546, 546, 671, 671, 889, 889, 894, 894, 894, 894, 910, 910, 1033, 1033], "M": [78, 78, 150, 150, 170, 170, 177, 177, 188, 188, 199, 199, 227, 227, 300, 300, 316, 316, 334, 334, 338, 338, 340, 340, 369, 369, 417, 417, 426, 426, 441, 441, 463, 463, 468, 468, 498, 498, 548, 548, 576, 576, 614, 614, 880, 880, 906, 906, 910, 910, 918, 918, 1038, 1038], "A": [96, 96, 119, 120, 132, 132, 158, 158, 212, 212, 213, 213, 244, 244, 287, 287, 293, 293, 303, 304, 331, 331, 339, 339, 384, 384, 416, 416, 432, 432, 439, 439, 462, 462, 469, 470, 491, 491, 501, 501, 553, 553, 675, 675, 876, 876, 897, 897, 911, 911, 917, 917, 1033, 1033], "X": [110, 110, 117, 117, 135, 135, 170, 170, 194, 194, 201, 201, 231, 231, 277, 277, 306, 306, 318, 318, 330, 330, 355, 355, 404, 404, 408, 408, 421, 421, 449, 449, 451, 451, 466, 466, 526, 526, 551, 551, 560, 560, 616, 616, 893, 893, 898, 898, 902, 902, 920, 920, 1023, 1023]}, "dispersion_cm-1": {"(ζ, 0, 0)": {"ζ = 0": [0, 0, 0, 104, 139, 150, 157, 158, 158, 198, 223, 248, 252, 252, 268, 287, 289, 300, 300, 307, 307, 341, 351, 361, 363, 368, 408, 416, 416, 422, 443, 443, 444, 471, 476, 518, 531, 553, 554, 559, 559, 574, 583, 619, 882, 890, 895, 902, 902, 904, 917, 920, 1004, 1027], "ζ = 1/4*": [59, 61, 111, 112, 138, 145, 159, 163, 172, 187, 216, 233, 236, 253, 266, 286, 294, 302, 311, 311, 320, 332, 353, 360, 378, 382, 410, 413, 416, 425, 440, 446, 446, 462, 479, 514, 515, 537, 551, 556, 557, 560, 607, 619, 889, 890, 896, 899, 901, 905, 917, 922, 1009, 1028], "ζ = 1/2": [110, 110, 117, 117, 135, 135, 170, 170, 194, 194, 201, 201, 231, 231, 277, 277, 306, 306, 318, 318, 330, 330, 355, 355, 404, 404, 408, 408, 421, 421, 449, 449, 451, 451, 466, 466, 526, 526, 551, 551, 560, 560, 616, 616, 893, 893, 898, 898, 902, 902, 920, 920, 1023, 1023]}, "(ζ, ζ, 0)": {"ζ = 0": [0, 0, 0, 104, 139, 150, 157, 158, 158, 198, 223, 248, 252, 252, 268, 287, 289, 300, 300, 307, 307, 341, 351, 361, 363, 368, 408, 416, 416, 422, 443, 443, 444, 471, 476, 518, 531, 553, 554, 559, 559, 574, 583, 619, 882, 890, 895, 902, 902, 904, 917, 920, 1004, 1027], "ζ = 1/4*": [73, 93, 102, 137, 144, 169, 170, 174, 174, 192, 195, 210, 225, 250, 279, 288, 291, 313, 316, 320, 321, 325, 361, 367, 370, 379, 416, 421, 422, 423, 434, 435, 450, 452, 494, 503, 505, 530, 542, 543, 564, 581, 600, 619, 877, 889, 899, 904, 907, 910, 917, 923, 1016, 1032], "ζ = 1/2": [78, 78, 150, 150, 170, 170, 177, 177, 188, 188, 199, 199, 227, 227, 300, 300, 316, 316, 334, 334, 338, 338, 340, 340, 369, 369, 417, 417, 426, 426, 441, 441, 463, 463, 468, 468, 498, 498, 548, 548, 576, 576, 614, 614, 880, 880, 906, 906, 910, 910, 918, 918, 1038, 1038]}, "(0, 0, ζ)": {"ζ = 0": [0, 0, 0, 104, 104, 150, 157, 158, 158, 198, 223, 252, 252, 268, 270, 287, 287, 300, 300, 307, 307, 351, 361, 363, 363, 381, 408, 416, 416, 422, 443, 443, 444, 444, 471, 518, 539, 553, 553, 554, 559, 559, 574, 644, 882, 890, 895, 895, 902, 902, 904, 917, 947, 1056], "ζ = 1/4*": [73, 73, 87, 87, 105, 139, 158, 169, 170, 187, 193, 228, 228, 269, 269, 276, 287, 287, 288, 322, 322, 347, 351, 363, 363, 363, 394, 416, 419, 419, 450, 450, 453, 453, 470, 481, 491, 530, 530, 572, 572, 590, 618, 655, 874, 893, 894, 894, 897, 898, 898, 912, 969, 1060], "ζ = 1/2": [37, 37, 126, 126, 130, 150, 160, 160, 184, 191, 191, 197, 197, 245, 245, 274, 274, 283, 309, 319, 328, 338, 338, 357, 357, 379, 383, 405, 420, 420, 458, 461, 461, 462, 462, 463, 468, 513, 513, 576, 576, 604, 644, 665, 868, 894, 894, 895, 895, 895, 896, 904, 988, 1064]}}, "density_of_states": {"bin_width_cm-1": 100, "percent_of_modes": [4, 15, 14, 16, 19, 10, 4, 0, 7, 8, 3]}, "mean_frequency_cm-1": 451, "mean_frequency_by_element_cm-1": {"Li": 335, "V": 367, "Si": 585, "O": 487}, "debye_temperature_of_the_mean_frequency_K": 865, "widest_gap_cm-1": 192, "branch_groups": [{"branches": 44, "range_cm-1": [0, 676], "kinetic_energy_percent": {"O": 52, "Li": 27, "V": 12}}, {"branches": 8, "range_cm-1": [868, 923], "kinetic_energy_percent": {"O": 70, "Si": 24}}, {"branches": 2, "range_cm-1": [947, 1064], "kinetic_energy_percent": {"O": 68, "Si": 24}}], "zero_point_energy_meV_per_atom": 83.8, "vibrational_free_energy_meV_per_atom": {"50 K": 84, "100 K": 83, "200 K": 76, "298 K": 64, "600 K": -8, "1000 K": -156}, "vibrational_entropy_J_per_K_mol_atoms": {"50 K": 0.7, "100 K": 3.1, "200 K": 9.4, "298 K": 15.4, "600 K": 29.3, "1000 K": 41.1}, "isochoric_heat_capacity_J_per_K_mol_atoms": {"50 K": 1.7, "100 K": 5.8, "200 K": 12.8, "298 K": 17.0, "600 K": 22.1, "1000 K": 23.8}, "isochoric_specific_heat_at_298_K_J_per_g_K": 0.886, "mean_on_site_force_constant_N_per_m": {"Li": 53, "V": 581, "Si": 723, "O": 297}, "rms_displacement_along_one_axis_at_298_K_Å": {"Li": 0.151, "V": 0.066, "Si": 0.063, "O": 0.092}, "rms_displacement_along_one_axis_at_0_K_Å": {"Li": 0.096, "V": 0.038, "Si": 0.04, "O": 0.058}, "rms_displacement_by_axis_at_298_K_Å": {"Li": {"c": 0.145, "perpendicular to c": 0.153}, "V": {"c": 0.073, "perpendicular to c": 0.063}, "Si": {"c": 0.073, "perpendicular to c": 0.057}, "O": {"c": 0.085, "perpendicular to c": 0.096}}}, "ground_state": {"method": "r²SCAN+U", "program": "dft", "energy_above_hull_meV_per_atom": 0, "magnetic_order": "antiferromagnetic"}, "notes_on_the_results": {"notes": ["The zone's boundary is listed only where a wave doubles the cell. The softest mode there has 52% of its kinetic energy on O, 32% on Li and 16% on V, and moves the atoms mostly perpendicular to c. Li moves furthest.", "The forces are those of its calculated antiferromagnetic order at 0 K."]}, "run_times": {"this_property": ["r²SCAN+U single point, 75 runs (spin-polarised): from 17 s (36 atoms, 64 k-points) to 61 s (72 atoms, 32 k-points) on 16 vCPUs (AMD EPYC), summing to 48 min.", "PBEsol+U single point, 2 runs (36 atoms, 24 k-points, spin-polarised): 14 to 17 s each on 4 vCPUs (AMD EPYC).", "PBEsol+U single point (36 atoms, 108 k-points, spin-polarised): 20 s on 16 vCPUs (AMD EPYC).", "PBEsol+U search for the lowest filling of the orbitals (36 atoms, 8 k-points, spin-polarised, light settings): 13 s on 4 vCPUs (AMD EPYC).", "PBEsol+U relaxation (36 atoms, 24 k-points, spin-polarised, 6 steps): 19 s on 16 vCPUs (AMD EPYC).", "PBEsol+U single point with band energies, 2 runs (36 atoms, 108 k-points, spin-polarised): 22 s (bands at 30 k-points) and 30 s (bands at 53 k-points) on 16 vCPUs (AMD EPYC).", "PBEsol+U DFPT permittivity and Born charges with their ground state (36 atoms, 54 k-points, further k-points of its own for the field's response, spin-polarised): 97 s on 16 vCPUs (AMD EPYC).", "phonopy, phonon spectrum and thermal properties from given force constants (18 atoms): 5 s on 4 vCPUs (AMD EPYC).", "phonopy, phonon density of states from given force constants (18 atoms): 3 s on 4 vCPUs (AMD EPYC).", "phonopy, phonon dispersion from given force constants (18 atoms): 1 s on 4 vCPUs (AMD EPYC).", "Together these used 14 vCPU-hours."]}}